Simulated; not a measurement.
{"formula": "KCu2VBr8", "space_group": "P-1", "property": "orbital make-up of the electronic states", "method": {"name": "r²SCAN+rVV10, with Löwdin's projections of the states", "program": "our DFT code", "known_error": "In our tests on 61 crystals, our DFT code and VASP agreed within 0.05 eV on a centre and 1 point on a share nine times in ten, but another choice of orbitals often changes a share by 10 to 60% of itself, and typically moves a centre by 0.1 eV, or by 0.3 for an early metal's d and 0.7 for a metal's p."}, "notes": ["Our DFT code projects the states on free atoms' orbitals, made orthogonal by Löwdin's method, and our own script averages over energy, so counts and shares are approximate.", "A shell's centre is the mean energy of the middle 80% of its filled states, over all its element's atoms, and its marks are the means around their 10% and 90% points. Its count includes its share of the bonds, so a formally empty shell has one too.", "Energies are from the valence-band top, and states are counted down to −12 eV, or −17 for K 3p, V 3d and Br 4p. A shell may have gaps between its marks, so its centre is a mean and needn't be a level. Weight in a distant band can pull a mark far out, and the centre too.", "The shares of the highest filled and the lowest empty state are means over any states that are degenerate with them. Those within 0.3 eV can differ, since a flatter band nearby can outweigh that state.", "The rest of the states lies in shells that aren't named, such as most elements' outer s, or in no orbital, as between the atoms. Most metals' empty p shells aren't projected on, so their neighbours' counts and shares take in part of that weight.", "These states are calculated without spin–orbit coupling, which would split Br 4p.", "The remaining notes are on the crystal's structure and ground state.", "r²SCAN binds monovalent Cu in halides too weakly against divalent Cu and the metal, by 0.3 to 0.5 eV for each Cu atom in our tests against measurement. So it makes the real CuCl, CuBr and CuI unstable, and halides with less Cu too stable.", "Without a U, the gap in r²SCAN+rVV10 of a compound with moments on an open d shell can be several times too narrow.", "r²SCAN+rVV10 can choose the wrong magnetic order, or give one to a crystal that really has none."], "structure": {"cell": {"a": 6.322, "b": 6.695, "c": 8.559, "alpha": 71.24, "beta": 80.27, "gamma": 83.26}, "sites": [["K", "1a", 0, 0, 0], ["Cu", "2i", 0.4665, 0.5284, 0.8105], ["V", "1g", 0, 0.5, 0.5], ["Br", "2i", 0.0798, 0.513, 0.7789], ["Br", "2i", 0.1545, 0.8345, 0.3668], ["Br", "2i", 0.3587, 0.3018, 0.4597], ["Br", "2i", 0.5004, 0.7764, 0.9565]], "relaxed_in": "r²SCAN+rVV10", "starting_structure": "a calculated one from the Alexandria database"}, "values": {"filled_shells": {"K 3p": {"electrons_per_atom": 6.0, "centre_eV": -13.05, "lower_mark_eV": -13.1, "upper_mark_eV": -13.0}, "Cu 3d": {"electrons_per_atom": 9.6, "centre_eV": -1.65, "lower_mark_eV": -3.4, "upper_mark_eV": -0.5}, "V 3d": {"electrons_per_atom": 3.5, "centre_eV": -2.6, "lower_mark_eV": -5.0, "upper_mark_eV": -0.6}, "Br 4p": {"electrons_per_atom": 5.4, "centre_eV": -2.64, "lower_mark_eV": -4.3, "upper_mark_eV": -0.8}}, "shares_within_0.3_eV_of_the_valence_band_top_percent": {"Cu 3d": 48, "Br 4p": 42, "V 3d": 8, "the rest": 2}, "shares_within_0.3_eV_of_the_conduction_band_bottom_percent": {"V 3d": 45, "Br 4p": 33, "Cu 3d": 20, "the rest": 2}, "shares_of_the_highest_filled_state_percent": {"Cu 3d": 47, "Br 4p": 43, "V 3d": 8, "the rest": 2}, "shares_of_the_lowest_empty_state_percent": {"V 3d": 77, "Br 4p": 20, "Cu 3d": 1, "the rest": 2}}, "ground_state": {"method": "r²SCAN+rVV10", "program": "our DFT code", "energy_above_hull_meV_per_atom": 64, "magnetic_order": "antiferromagnetic"}, "notes_on_the_results": {"notes": ["The highest energy at which K 3p holds most of the states is −12.99 eV, and the next band begins 7.85 eV above that."]}, "run_times": {"this_property": ["Our DFT code, r²SCAN+rVV10 single point with density of states (24 atoms, 60 k-points, 315-point k-mesh for the density of states, spin-polarised): 2.5 min on 16 vCPUs (AMD EPYC)."]}}